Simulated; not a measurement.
{"material": "5 layers of H-MoTe₂, stacked as AbA BcB CaC BcB CaC", "series": ["5 layers of H-MoTe₂: the stacking changes"], "method": "Plane-wave PAW DFT in VASP, with static nuclei and a dipole correction, for a free-standing stack. It's relaxed in r²SCAN+rVV10 at 380 eV and 12×12 k-points, and again in each of rev-vdW-DF2, optB86b-vdW and LDA, on that method's own lattice. The lattice is the lone layer's. HSE06-D3(BJ) gives single points on the r²SCAN+rVV10 structures, at 350 eV and 6×6 k-points. Levels are generalised Kohn–Sham ones, on the mesh and the lines of symmetry, or for HSE06 on its mesh and at the main method's edges and valleys. Spin–orbit coupling is left out unless it's named, and starts with spin were tried in r²SCAN+rVV10. Each layer's type of structure is assumed, and it may never have been made in that form. The stacking is chosen, and keeps its threefold symmetry. It needn't be the lowest. The FFT grids are set by hand, so that compared runs share them, and VASP warns wherever one is under its accurate size.", "definitions": "A stacking's letters are its planes' sites from the bottom, with capitals for the anions and a space between layers. Two layers are parallel if the sites run the same way from the first plane of each to its second. The binding energy is against the layers alone on the same lattice, per area of one interface, and a spacing is between the facing planes of atoms. The potential's step is the electrostatic potential in the vacuum above less that below, and so is positive where the dipole points up. An electron's vacuum level is that much higher below than above. The polarisation is the dipole per area, which is ε₀ times the step. The moved electrons are those that cross the middle of a gap as the layers are put together.", "known_errors": ["Against measurements, r²SCAN+rVV10's mean absolute error, as a share of their mean, is 16% for the steps of BN's and four dichalcogenides' parallel stacks of 2 to 6 layers (chiefly Wang et al., arXiv:2108.07659, and Cao et al., arXiv:2407.20303; 14 values, mostly too low; 18% in changes between like cases, with 13 of 16 the right way; mark met); 0.3% for hexagonal layers' lattice constants, against their bulk crystals' (11 values, mostly too high; 2.2% in changes between like cases, with 53 of 53 the right way; mark met); 1.6% for the distances between layers' middles, against their bulk crystals' (13 values, mostly too high; 3.4% in changes between like cases, with 67 of 67 the right way; mark met). The marks are our own, and were set beforehand.", "r²SCAN+rVV10's steps are 10% off measured ones in bilayers and 20% in thicker stacks, for BN and dichalcogenides. It puts MoS₂'s above those of WS₂, MoSe₂ and WSe₂, where the one study of all four puts it lowest.", "The LDA has no long-range dispersion. Its binding energies in an early sample of bilayers differ from r²SCAN+rVV10's by 34% (144 cases, mostly below, and 50% at worst).", "Band edges and gaps weren't checked against measurements. These methods' gaps, HSE06's included, are usually under a free layer's quasiparticle gap."], "layers": [{"layer": "H-MoTe₂", "structure": "trigonal prismatic (H)", "r²SCAN+rVV10": {"own_lattice_constant_A": 3.536, "strain_percent": 0.0, "size_of_its_own_step_V": 0.0}}], "each_layer_against_the_one_below": ["parallel", "parallel", "parallel", "parallel"], "lattice_constant_A": {"r²SCAN+rVV10": 3.536, "LDA": 3.465}, "spacings_from_the_bottom_A": {"r²SCAN+rVV10": [3.563, 3.556, 3.56, 3.568], "LDA": [3.33, 3.339, 3.343, 3.335]}, "potential's_step_mV": {"r²SCAN+rVV10": -105.7, "LDA": -139.8, "HSE06-D3(BJ)": -105.7}, "methods_agree_on_its_sign": "yes", "polarisation_pC_per_m": {"r²SCAN+rVV10": -0.936, "LDA": -1.238, "HSE06-D3(BJ)": -0.936}, "rise_of_the_mean_potential_at_the_atoms_from_each_layer_to_the_next_mV": {"r²SCAN+rVV10": [-45.4, -50.5, 47.9, -55.2], "LDA": [-54.9, -63.6, 58.9, -75.5], "HSE06": [-43.9, -51.2, 48.8, -57.5]}, "electrons_moved_up_across_each_gap_1e12_per_cm2": {"r²SCAN+rVV10": [1.45, 1.58, -1.58, 1.65]}, "gap_eV": {"r²SCAN+rVV10": 0.993, "LDA": 0.765, "HSE06": 1.327}, "valence_and_conduction_edges_against_the_vacuum_above_eV": {"r²SCAN+rVV10": [-5.015, -4.021], "LDA": [-5.036, -4.271], "HSE06": [-5.166, -3.839]}, "their_places": {"r²SCAN+rVV10": ["Γ, with 2%, 20%, 45%, 28% and 5% on the layers from the bottom", "0.60 of the way from Γ to K, with 19%, 31%, 24%, 20% and 6% on the layers from the bottom"], "HSE06": ["Γ, with 2%, 20%, 44%, 28% and 6% on the layers from the bottom", "0.60 of the way from Γ to K, with 18%, 30%, 25%, 21% and 6% on the layers from the bottom"]}, "r²SCAN+rVV10_structure": {"cell_A": [[3.0624, -1.7681, 0.0], [3.0624, 1.7681, 0.0], [0.0, 0.0, 45.0]], "fractional_positions": {"Te": "0.0000 0.0000 0.1419; 0.0000 0.0000 0.2218; 0.3333 0.3333 0.3010; 0.3333 0.3333 0.3810; 0.6667 0.6667 0.4600; 0.6667 0.6667 0.5399; 0.3333 0.3333 0.6190; 0.3333 0.3333 0.6990; 0.6667 0.6667 0.7783; 0.6667 0.6667 0.8582", "Mo": "0.3333 0.3333 0.1818; 0.6667 0.6667 0.3410; 0.0000 0.0000 0.4999; 0.6667 0.6667 0.6590; 0.0000 0.0000 0.8182"}}, "run_times": ["r²SCAN+rVV10 relaxation in VASP, 3 runs (3 atoms): 48 to 163 s each on 8 vCPUs (AMD EPYC, Intel Xeon).", "r²SCAN+rVV10 relaxation in VASP (15 atoms): 863 s on 16 vCPUs (Intel Xeon).", "r²SCAN+rVV10 single point and bands in VASP (15 atoms): 301 s on 32 vCPUs (AMD EPYC).", "rev-vdW-DF2 relaxation in VASP, 2 runs (3 atoms): 57 to 74 s each on 8 vCPUs (AMD EPYC).", "rev-vdW-DF2 relaxation in VASP (15 atoms): 476 s on 16 vCPUs (AMD EPYC).", "rev-vdW-DF2 single point and bands in VASP (15 atoms): 292 s on 16 vCPUs (AMD EPYC).", "rev-vdW-DF2 single point and bands with spin–orbit coupling in VASP (15 atoms): 916 s on 32 vCPUs (AMD EPYC).", "optB86b-vdW relaxation in VASP, 2 runs (3 atoms): 52 to 81 s each on 8 vCPUs (AMD EPYC).", "optB86b-vdW relaxation in VASP (15 atoms): 454 s on 16 vCPUs (AMD EPYC).", "optB86b-vdW single point and bands in VASP (15 atoms): 298 s on 16 vCPUs (AMD EPYC).", "LDA relaxation in VASP, 2 runs (3 atoms): 38 to 40 s each on 8 vCPUs (AMD EPYC).", "LDA relaxation in VASP (15 atoms): 676 s on 16 vCPUs (AMD EPYC).", "LDA single point and bands in VASP (15 atoms): 205 s on 16 vCPUs (Intel Xeon).", "r²SCAN+rVV10 single points with spin in VASP (15 atoms): 1,389 s on 16 vCPUs (AMD EPYC).", "r²SCAN+rVV10 single points of the layers, together and alone, in VASP (15 atoms): 672 s on 16 vCPUs (AMD EPYC).", "HSE06-D3(BJ) single point in VASP (15 atoms): 1,769 s on 32 vCPUs (AMD EPYC)."]}